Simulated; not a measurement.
{"formula": "FeGe2", "space_group": "I4/mcm", "property": "relaxed structure and ground state", "method": {"name": "r²SCAN", "program": "dft", "in_general": "The crystal is relaxed with density functional theory in a plane-wave PAW code, using r²SCAN, a meta-GGA functional, with spin. DFT starts from a learned potential's guess (PET-MAD or PET-OMat) where that lies near the starting structure, and from the starting structure too where the guess goes far. A few collinear magnetic orders are tried wherever a moment survives, and the relaxation keeps the starting symmetry unless such an order lowers it. All this is at 0 K, for perfectly ordered crystals, without zero-point energy, spin–orbit coupling, a Hubbard U or long-range dispersion forces.", "caveats": ["In our tests r²SCAN made most magnetic metals' net moments too large, a few by over half. A weak moment can be several times too large, and even a large one may not be real.", "r²SCAN puts the magnetic metals Cr, Fe and Co too low in energy beside many of their compounds, so one that has been made can seem unstable, most of all where that element is among its competing phases. In our tests, the formation energies of CoSb, Co₂P, Zr₂Co, HfCo₂, FeGe, FeSi and Cr₃Si lay about 0.1 to 0.2 eV per atom above measured ones, but those of Pt's alloys with Cr or Fe (CrPt₃, FePt, FePt₃ and Fe₃Pt) lay about as far below."]}, "notes": ["r²SCAN puts the magnetic metals Cr, Fe and Co too low in energy beside many of their compounds, so one that has been made can seem unstable, most of all where that element is among its competing phases. In our tests, the formation energies of CoSb, Co₂P, Zr₂Co, HfCo₂, FeGe, FeSi and Cr₃Si lay about 0.1 to 0.2 eV per atom above measured ones, but those of Pt's alloys with Cr or Fe (CrPt₃, FePt, FePt₃ and Fe₃Pt) lay about as far below.", "In our tests r²SCAN made most magnetic metals' net moments too large, a few by over half. A weak moment can be several times too large, and even a large one may not be real."], "structure": {"cell": {"a": 5.911, "c": 4.918}, "sites": [["Fe", "4a", 0, 0, 0.25], ["Ge", "8h", 0.1546, 0.6546, 0]], "relaxed_in": "r²SCAN", "starting_structure": "a calculated one from the Materials Project", "before_relaxation": {"space_group": "I4/mcm", "cell": {"a": 5.919, "c": 4.903}, "sites": [["Fe", "4a", 0, 0, 0.25], ["Ge", "8h", 0.1549, 0.6549, 0]]}}, "values": {"volume_Å3_per_atom": 14.32, "density_g_per_cm3": 7.77, "formation_energy_eV_per_atom": 0.096, "cohesive_energy_eV_per_atom": 4.05, "band_gap_eV": 0.0, "magnetic_order": "antiferromagnetic", "net_spin_moment_μB_per_formula_unit": 0.0, "largest_atomic_spin_moment_μB": 2.08}, "notes_on_the_results": {"notes": ["Relaxed FeGe₂: space group I4/mcm, 6 atoms in the primitive cell, 14.32 Å³ per atom, 7.77 g/cm³", "Neighbours: Fe has 2 Fe at 2.46 Å and 8 Ge at 2.55 Å. Ge has 4 Fe at 2.55 Å and 3 Ge (1 at 2.59 and 2 at 2.93 Å).", "Formation energy: 0.096 eV per atom, from ferromagnetic bcc Fe (space group Im-3m) and Ge (space group Fd-3m).", "Magnetism: antiferromagnetic, with no net moment. Spins are parallel out to 2.46 Å, and opposed in all of the Fe–Fe pairs at 4.18 Å and in all at 4.85 Å. The spins form alternating (100) layers, 3.0 Å apart. The moments within atomic spheres, whose radii are about 0.4 of each atom's shortest bond and so grow with it, are Fe ±2.08 μB.", "This is the lowest state found from 16 collinear starts. On the structure relaxed from parallel spins, rougher runs with fewer k-points give the states these energies in meV per Fe, by the share of Fe–Fe pairs that are opposed: this order (none at 2.46 Å and all at 4.19 Å), −69; none at 2.46 Å and 3/4 at 4.19 Å, −63; none at 2.46 Å and half at 4.19 Å, −40; parallel, 0; all at 2.46 Å and all at 4.19 Å, +215. With each relaxed and with the full k-points, this state lies 68 meV per Fe below parallel spins. The list leaves out further states, from +24 up.", "Band gap (r²SCAN): none, so it is a metal. Its electrons could fill whole bands, but these overlap the next by at least 0.72 eV. The density of states at the Fermi level, averaged over about 0.1 eV, is 0.15 per eV per atom."]}, "run_times": {"this_calculation": ["r²SCAN single point, 18 runs: from 4 s (6 atoms, 5×5×5 k-mesh, spin-polarised) to 19 s (24 atoms, 128 k-points, spin-polarised, light settings) on 4 vCPUs, summing to 2.9 min.", "r²SCAN single point, 4 runs (spin-polarised, light settings): from 11 s to 15 s (both of those: 24 atoms, 108 k-points) on 16 vCPUs, summing to 49 s.", "r²SCAN relaxation, 2 runs (spin-polarised, 6 steps): 16 s (6 atoms, 8×8×8 k-mesh) and 19 s (24 atoms, 128 k-points) on 16 vCPUs (AMD EPYC).", "r²SCAN relaxation, 2 runs (12 atoms, 250 k-points, spin-polarised): 14 s (5 steps) and 27 s (8 steps) on 4 vCPUs (AMD EPYC).", "r²SCAN single point with band energies (12 atoms, 490 k-points, bands at 138 k-points, spin-polarised): 34 s on 4 vCPUs (AMD EPYC 9R45).", "Together these used 39 vCPU-minutes."]}}